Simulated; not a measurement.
{"material": "Zr₅Si₃ on AlGaN₂(000-1)", "family": "contacts to nitride semiconductors", "design": {"semiconductor": "AlGaN2", "face": "(000-1)", "contact": "Zr5Si3"}, "name": "Zr₅Si₃ on AlGaN₂(000-1)", "semiconductor": "AlGaN2", "semiconductor_face": "(000-1)", "contact": "Zr5Si3", "contact_structure": "Mn₅Si₃ type", "contact_space_group": "P6_3/mcm", "spin": "none, so any magnetic order is left out", "terminating_element": null, "segregated_element": null, "method": "Periodic cells of alternating semiconductor and contact, each with two interfaces and its own orientation of the contact, which takes the strain. The learned potential PET-MAD chose each cell's endings and arrangement. Our DFT code then relaxed all but the semiconductor's middle in r²SCAN (PAW, 480 eV). A barrier joins r²SCAN's Fermi level to the bulk's HSE06 band edges through the electrostatic potential in that middle, with spin–orbit coupling in the valence edge. It is the named face's, and the interface energy is the mean of that face's and the opposite one's. The interface energy is against the bulk semiconductor and the strained contact, whose strain energy is the learned potential's, at the chemical potentials given, which are in the middle of any range that is left free, and against the pure element for any added atoms. That with no reservoir has each cell at the potentials that favour it least, of those that the two crystals allow with the difference between the two mixed elements held as given. A relaxation has settled once its forces are under 0.12 eV/Å and the next step promises under 0.03 eV, or once they are under 0.35 eV/Å and two steps have gained under 0.03 eV.", "check_against_measurements": {"summary": "This method failed its comparison with measurements on such contacts. Against published electron barriers of 13 contacts on GaN and AlN, it was 1.16 eV off (root mean square), though studies of n-type and p-type layers differ by more than that among themselves. Within one study, the difference between two contacts was 1.00 eV off, which is worse than the 0.42 eV of predicting none. AlGaN₂, BN, most compounds and interface energies are unchecked. That comparison came before the search was made to favour stoichiometric faces, and a rerun of most of its cases was still worse than predicting none. The calculated gaps of GaN and AlN are 3.15 and 5.61 eV, against a measured 3.43 (Liu et al., MRS Proceedings) and 6.02 (Physical Review B 82, 075208, 2010). So these values are this method's, and aren't known to be a real contact's.", "properties": {}}, "notes": ["with one cell, the barrier is that of the arrangement found, and another search could give a different one", "across this face the ordered alloy is a stack of pure planes, and each face is tried with only three of its four endings, so which parent compound's layer the contact meets, and a surplus of up to a plane, needn't be a preference", "on this polar face the barrier is rough, as the potential's slope in the semiconductor's middle is followed in a straight line to the face", "every interface is clean and at 0 K; the search lets the outer 3 to 4 Å of each crystal mix, which for a reactive metal can take up most or all of the contact, as that may be only 11 Å thick", "the search is short and can miss the lowest arrangement, and the barriers have no image lowering or band bending", "the k-mesh is shifted to leave out the zone's centre, so states at a band's very edge aren't sampled; a negative barrier means that the Fermi level lies in the band, and its size is rough", "VASP supplied the band edges' small steps from the k-mesh to the true extrema, and the spin–orbit shift", "the two mixed elements' chemical potentials differ as the energies of formation of AlN and GaN do, or as nearly as the contact allows", "in choosing the cells, any more or less N than a stoichiometric face has was priced at whichever end of the semiconductor's range of chemical potentials favours it least", "AlGaN₂ is an ordered crystal, which stands for the alloy with equal parts", "the search could add or remove outer atoms, so the element that meets the contact needn't be the one that usually ends this face"], "caution": "Some of these results are doubtful; see the notes after them.", "electron_barrier_eV": 1.73, "hole_barrier_eV": 2.46, "hse06_band_gap_eV": 4.18, "interface_energy_J_per_m2": 0.6, "interface_energy_with_no_reservoir_J_per_m2": 1.35, "values_are": "means over the cells", "cells_without_a_result": 0, "barrier_standard_error_eV": 0.27, "barrier_standard_error_is": "from the 0.27 eV by which such a contact's cells usually scatter", "chemical_potentials_against_the_elements_eV": {"Al": -2.6, "Ga": -0.65, "N": -0.65, "Zr": -0.7, "Si": -1.17}, "cells": [{"contact_face": "(0001)", "contact_strains_percent": [4.1, 4.1], "area_angstrom2": 60.0, "formula": "Al28Ga28N64Si17Zr29", "electron_barrier_eV": 1.73, "hole_barrier_eV": 2.46, "interface_energy_J_per_m2": 0.6, "rough_electron_barrier_at_the_opposite_face_eV": 1.11, "k_mesh": [4, 4, 1], "largest_force_eV_per_angstrom": 0.149, "relaxation_settled": true, "thickest_mixed_layer_angstrom": 1.1, "contact_atoms": 46, "contact_atoms_over_3.6_angstrom_from_the_semiconductors": 26, "structure_from_the_learned_potential": {"lattice_angstrom": [[6.291, 5.448, 0.0], [-7.864, 2.724, 0.0], [-5.854, -0.482, 36.898]], "species": ["Si", "Si", "Si", "Zr", "Zr", "Zr", "Zr", "Zr", "Si", "Si", "Zr", "Zr", "Zr", "Si", "N", "N", "N", "N", "N", "N", "N", "Zr", "Ga", "Ga", "Ga", "Ga", "N", "N", "N", "N", "N", "N", "N", "Ga", "Ga", "Ga", "Al", "Al", "Al", "Al", "Al", "Al", "Al", "N", "N", "N", "N", "N", "N", "N", "Ga", "Ga", "Ga", "Ga", "Ga", "Ga", "Ga", "N", "N", "N", "N", "N", "N", "N", "Al", "Al", "Al", "Al", "Al", "Al", "Al", "N", "N", "N", "N", "N", "N", "N", "Ga", "Ga", "Ga", "Ga", "Ga", "Ga", "Ga", "N", "N", "N", "N", "N", "N", "N", "Al", "Al", "Al", "Al", "Al", "Al", "Al", "N", "N", "N", "N", "N", "N", "N", "Ga", "Ga", "Ga", "Ga", "Ga", "Ga", "Ga", "N", "N", "N", "N", "N", "N", "N", "Al", "Al", "Al", "Al", "Al", "Al", "Al", "N", "N", "N", "N", "N", "N", "N", "Si", "Si", "Zr", "Zr", "Zr", "N", "Zr", "Zr", "Si", "Zr", "Zr", "Si", "Si", "Zr", "Zr", "Zr", "Si", "Zr", "Si", "Si", "Zr", "Zr", "Zr", "Zr", "Si", "Si", "Si", "Zr", "Zr", "Zr", "Zr", "Zr"], "cartesian_positions_angstrom": [[-0.95, 6.366, -13.772], [2.444, 3.456, -13.788], [-1.76, 1.97, -13.7], [-3.177, 4.412, -13.829], [1.914, 6.362, -13.758], [0.942, 1.038, -13.686], [-0.032, 3.812, -12.178], [4.676, 4.808, -12.159], [-2.368, 4.945, -11.328], [2.104, 5.451, -11.194], [0.095, 7.221, -11.155], [-5.073, 4.783, -11.218], [-2.707, 2.31, -10.931], [0.064, 1.435, -10.604], [-1.693, 6.389, -10.566], [2.927, 4.059, -10.572], [-1.418, 0.658, -9.967], [-0.245, 3.103, -10.12], [1.857, 6.696, -9.942], [-3.359, 4.253, -9.911], [-6.343, 3.562, -9.879], [4.557, 3.98, -9.384], [-0.045, 3.582, -8.246], [1.644, 6.411, -8.081], [-3.193, 3.682, -8.05], [-6.262, 3.601, -7.999], [3.186, 5.48, -7.328], [6.287, 5.472, -7.281], [0.142, 5.355, -7.376], [-3.142, 5.485, -7.269], [-1.608, 2.789, -7.357], [1.418, 2.664, -7.269], [-4.703, 2.743, -7.294], [-1.544, 1.0, -7.993], [-1.416, 6.337, -7.34], [2.983, 3.619, -7.179], [-4.716, 2.728, -5.405], [-3.126, 5.4, -5.32], [-1.588, 2.751, -5.432], [0.107, 5.384, -5.384], [-0.001, 0.046, -5.355], [1.452, 2.655, -5.338], [3.172, 5.546, -5.367], [-6.289, 3.608, -4.813], [3.113, 3.637, -4.973], [-3.152, 3.623, -4.828], [-1.527, 6.339, -4.949], [-1.557, 0.941, -4.833], [-0.031, 3.623, -4.812], [1.591, 6.366, -4.836], [-6.291, 3.632, -2.846], [3.145, 3.632, -2.846], [-3.145, 3.632, -2.846], [-1.573, 6.356, -2.846], [-1.573, 0.908, -2.846], [0.0, 3.632, -2.846], [1.573, 6.356, -2.846], [-4.718, 2.724, -2.178], [-3.145, 5.448, -2.178], [-1.573, 2.724, -2.178], [0.0, 5.448, -2.178], [0.0, 0.0, -2.178], [1.573, 2.724, -2.178], [3.145, 5.448, -2.178], [-4.718, 2.724, -0.286], [-3.145, 5.448, -0.286], [-1.573, 2.724, -0.286], [0.0, 5.448, -0.286], [0.0, 0.0, -0.286], [1.573, 2.724, -0.286], [3.145, 5.448, -0.286], [-6.291, 3.632, 0.286], [3.145, 3.632, 0.286], [-3.145, 3.632, 0.286], [-1.573, 6.356, 0.286], [-1.573, 0.908, 0.286], [0.0, 3.632, 0.286], [1.573, 6.356, 0.286], [-6.291, 3.632, 2.252], [3.145, 3.632, 2.252], [-3.145, 3.632, 2.252], [-1.573, 6.356, 2.252], [-1.573, 0.908, 2.252], [0.0, 3.632, 2.252], [1.573, 6.356, 2.252], [-4.718, 2.724, 2.919], [-3.145, 5.448, 2.919], [-1.573, 2.724, 2.919], [0.0, 5.448, 2.919], [0.0, 0.0, 2.919], [1.573, 2.724, 2.919], [3.145, 5.448, 2.919], [-4.721, 2.723, 4.808], [-3.146, 5.448, 4.808], [-1.569, 2.724, 4.806], [0.004, 5.448, 4.807], [0.004, 0.005, 4.805], [1.573, 2.725, 4.805], [3.145, 5.448, 4.815], [-6.291, 3.638, 5.402], [3.141, 3.625, 5.396], [-3.146, 3.626, 5.385], [-1.57, 6.36, 5.383], [-1.567, 0.908, 5.389], [0.002, 3.632, 5.4], [1.569, 6.358, 5.398], [-1.559, 6.368, 7.323], [-3.149, 3.612, 7.328], [-1.557, 0.908, 7.339], [0.004, 3.63, 7.354], [3.127, 3.618, 7.349], [-6.29, 3.655, 7.359], [1.562, 6.364, 7.356], [-3.126, 5.438, 7.979], [3.152, 5.446, 7.975], [-1.575, 2.727, 8.023], [-0.015, 5.446, 8.035], [-7.849, 2.724, 8.041], [-4.729, 2.736, 8.042], [1.558, 2.732, 8.093], [-3.116, 5.428, 9.814], [3.183, 5.427, 9.827], [-1.562, 2.728, 9.895], [-0.019, 5.42, 9.909], [0.044, 0.049, 9.921], [-4.776, 2.726, 9.931], [1.549, 2.746, 10.019], [1.591, 6.316, 10.416], [3.217, 3.622, 10.439], [-1.569, 0.912, 10.451], [-3.167, 3.6, 10.486], [-1.586, 6.394, 10.542], [-0.067, 3.65, 10.609], [-6.291, 3.665, 10.639], [-3.347, 3.367, 12.334], [-1.163, 6.592, 12.382], [1.655, 6.038, 12.5], [3.74, 3.385, 12.504], [-1.487, 0.903, 12.563], [1.711, 3.813, 12.982], [-0.449, 3.866, 12.902], [-6.116, 3.649, 13.046], [-0.332, 1.875, 14.941], [-2.315, 7.233, 15.018], [-3.197, 2.025, 15.005], [0.472, 6.42, 15.021], [-3.801, 4.824, 15.082], [2.04, 3.998, 15.102], [-1.144, 4.349, 16.194], [-5.955, 3.507, 16.262], [-3.383, 3.024, 17.687], [-1.177, 1.235, 17.66], [-1.307, 6.951, 17.697], [1.072, 3.186, 17.734], [-3.932, 5.897, 17.749], [1.475, 6.028, 17.714], [-1.208, 4.382, 19.056], [-5.928, 3.467, 19.066], [-0.354, 1.946, 20.405], [0.473, 6.328, 20.446], [-3.746, 4.835, 20.449], [1.892, 3.887, 20.448], [-2.314, 7.291, 20.428], [-3.193, 1.938, 20.421], [-1.21, 4.377, 21.834], [-5.947, 3.453, 21.824]]}, "structure_relaxed_in_r2scan": {"lattice_angstrom": [[6.291, 5.448, 0.0], [-7.864, 2.724, 0.0], [-5.956, -0.493, 36.959]], "species": ["Si", "Si", "Si", "Zr", "Zr", "Zr", "Zr", "Zr", "Si", "Si", "Zr", "Zr", "Zr", "Si", "N", "N", "N", "N", "N", "N", "N", "Zr", "Ga", "Ga", "Ga", "Ga", "N", "N", "N", "N", "N", "N", "N", "Ga", "Ga", "Ga", "Al", "Al", "Al", "Al", "Al", "Al", "Al", "N", "N", "N", "N", "N", "N", "N", "Ga", "Ga", "Ga", "Ga", "Ga", "Ga", "Ga", "N", "N", "N", "N", "N", "N", "N", "Al", "Al", "Al", "Al", "Al", "Al", "Al", "N", "N", "N", "N", "N", "N", "N", "Ga", "Ga", "Ga", "Ga", "Ga", "Ga", "Ga", "N", "N", "N", "N", "N", "N", "N", "Al", "Al", "Al", "Al", "Al", "Al", "Al", "N", "N", "N", "N", "N", "N", "N", "Ga", "Ga", "Ga", "Ga", "Ga", "Ga", "Ga", "N", "N", "N", "N", "N", "N", "N", "Al", "Al", "Al", "Al", "Al", "Al", "Al", "N", "N", "N", "N", "N", "N", "N", "Si", "Si", "Zr", "Zr", "Zr", "N", "Zr", "Zr", "Si", "Zr", "Zr", "Si", "Si", "Zr", "Zr", "Zr", "Si", "Zr", "Si", "Si", "Zr", "Zr", "Zr", "Zr", "Si", "Si", "Si", "Zr", "Zr", "Zr", "Zr", "Zr"], "cartesian_positions_angstrom": [[-0.873, 6.446, -13.752], [2.522, 3.476, -13.912], [-1.667, 2.085, -13.736], [-3.015, 4.511, -13.781], [1.953, 6.565, -13.871], [0.989, 1.057, -13.667], [0.118, 3.85, -12.084], [4.571, 4.918, -12.557], [-2.289, 5.078, -11.047], [2.066, 5.605, -11.379], [-0.089, 7.169, -11.008], [-5.025, 4.702, -11.268], [-2.617, 2.35, -10.879], [0.073, 1.504, -10.548], [-1.68, 6.319, -9.894], [2.321, 3.935, -10.991], [-1.412, 0.867, -9.816], [-0.335, 3.181, -10.108], [1.838, 6.664, -9.987], [-3.317, 4.058, -9.915], [-6.363, 3.557, -9.843], [4.148, 4.361, -9.936], [-0.042, 3.592, -8.159], [1.62, 6.4, -8.05], [-3.181, 3.702, -7.983], [-6.281, 3.607, -7.936], [3.151, 5.496, -7.271], [6.308, 5.418, -7.245], [0.06, 5.409, -7.398], [-3.109, 5.444, -7.186], [-1.599, 2.78, -7.305], [1.468, 2.696, -7.262], [-4.703, 2.735, -7.288], [-1.525, 0.957, -7.843], [-1.544, 6.326, -7.905], [3.081, 3.579, -7.723], [-4.714, 2.722, -5.393], [-3.131, 5.44, -5.327], [-1.578, 2.749, -5.399], [0.022, 5.433, -5.441], [0.011, -0.012, -5.362], [1.532, 2.716, -5.368], [3.143, 5.469, -5.373], [-6.285, 3.631, -4.804], [3.132, 3.634, -4.823], [-3.151, 3.623, -4.793], [-1.547, 6.344, -4.808], [-1.565, 0.918, -4.818], [-0.012, 3.643, -4.809], [1.567, 6.356, -4.818], [-6.291, 3.632, -2.846], [3.145, 3.632, -2.846], [-3.145, 3.632, -2.846], [-1.573, 6.356, -2.846], [-1.573, 0.908, -2.846], [0.0, 3.632, -2.846], [1.573, 6.356, -2.846], [-4.718, 2.724, -2.178], [-3.145, 5.448, -2.178], [-1.573, 2.724, -2.178], [0.0, 5.448, -2.178], [0.0, 0.0, -2.178], [1.573, 2.724, -2.178], [3.145, 5.448, -2.178], [-4.718, 2.724, -0.286], [-3.145, 5.448, -0.286], [-1.573, 2.724, -0.286], [0.0, 5.448, -0.286], [0.0, 0.0, -0.286], [1.573, 2.724, -0.286], [3.145, 5.448, -0.286], [-6.291, 3.632, 0.286], [3.145, 3.632, 0.286], [-3.145, 3.632, 0.286], [-1.573, 6.356, 0.286], [-1.573, 0.908, 0.286], [0.0, 3.632, 0.286], [1.573, 6.356, 0.286], [-6.291, 3.632, 2.252], [3.145, 3.632, 2.252], [-3.145, 3.632, 2.252], [-1.573, 6.356, 2.252], [-1.573, 0.908, 2.252], [0.0, 3.632, 2.252], [1.573, 6.356, 2.252], [-4.718, 2.724, 2.919], [-3.145, 5.448, 2.919], [-1.573, 2.724, 2.919], [0.0, 5.448, 2.919], [0.0, 0.0, 2.919], [1.573, 2.724, 2.919], [3.145, 5.448, 2.919], [-4.721, 2.723, 4.815], [-3.147, 5.446, 4.816], [-1.57, 2.723, 4.814], [0.003, 5.447, 4.813], [0.002, 0.003, 4.812], [1.573, 2.725, 4.812], [3.144, 5.446, 4.821], [-6.292, 3.638, 5.388], [3.143, 3.626, 5.391], [-3.146, 3.627, 5.379], [-1.57, 6.358, 5.378], [-1.569, 0.907, 5.381], [0.003, 3.632, 5.388], [1.57, 6.356, 5.389], [-1.559, 6.365, 7.334], [-3.15, 3.612, 7.339], [-1.562, 0.904, 7.344], [0.006, 3.63, 7.354], [3.134, 3.616, 7.362], [-6.291, 3.652, 7.355], [1.566, 6.357, 7.36], [-3.124, 5.436, 7.974], [3.152, 5.442, 7.975], [-1.571, 2.721, 7.994], [-0.01, 5.444, 8.018], [-7.85, 2.726, 8.014], [-4.734, 2.728, 8.012], [1.561, 2.729, 8.063], [-3.109, 5.414, 9.837], [3.182, 5.42, 9.857], [-1.559, 2.728, 9.886], [-0.011, 5.423, 9.916], [0.051, 0.046, 9.913], [-4.775, 2.721, 9.922], [1.552, 2.739, 10.01], [1.593, 6.322, 10.408], [3.214, 3.601, 10.417], [-1.558, 0.911, 10.421], [-3.167, 3.583, 10.42], [-1.575, 6.401, 10.498], [-0.063, 3.65, 10.564], [-6.286, 3.662, 10.594], [-3.314, 3.487, 12.293], [-1.168, 6.603, 12.359], [1.663, 6.067, 12.503], [3.693, 3.496, 12.51], [-1.512, 0.95, 12.525], [1.673, 3.859, 13.002], [-0.494, 3.883, 12.861], [-6.121, 3.617, 13.024], [-0.356, 1.923, 14.929], [-2.356, 7.286, 15.023], [-3.223, 2.056, 14.977], [0.452, 6.439, 15.025], [-3.807, 4.879, 15.096], [1.939, 3.976, 15.106], [-1.187, 4.397, 16.186], [-5.986, 3.533, 16.243], [-3.42, 3.071, 17.68], [-1.195, 1.29, 17.656], [-1.344, 7.005, 17.71], [1.04, 3.23, 17.753], [-3.973, 5.979, 17.758], [1.447, 6.063, 17.717], [-1.246, 4.44, 19.043], [-5.962, 3.523, 19.07], [-0.384, 1.984, 20.423], [0.439, 6.409, 20.47], [-3.793, 4.888, 20.449], [1.839, 3.933, 20.442], [-2.352, 7.365, 20.422], [-3.214, 1.937, 20.405], [-1.232, 4.413, 21.777], [-5.978, 3.536, 21.87]]}}], "notes_on_the_results": {"notes": ["in cell 1 the two interfaces together hold much more N than the semiconductor's formula gives, as the search could add and remove atoms; a real contact with less N to draw on could have another barrier", "the search could add or remove atoms at the chemical potentials given, as if from a reservoir, and the interface energy includes what that gained; had the two crystals been their only source, with pure elements left over or the alloy's proportions shifted, the same cells would give 1.35 J/m², or less if those elements reacted in turn"]}, "run_times": ["structure search with the learned potential PET-MAD (166 atoms): 1,229 s on 16 vCPUs (AMD EPYC).", "r²SCAN relaxation in our DFT code (166 atoms): 301 s on 16 vCPUs (AMD EPYC).", "r²SCAN single point in our DFT code (166 atoms): 673 s on 16 vCPUs (AMD EPYC)."]}